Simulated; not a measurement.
{"step": "RuF5* + Al* → RuF4* + AlF*", "face": "RuAl(100)", "about": "Part of a network of reactions for the thermal atomic layer deposition of RuAl on itself. The slab was cut from the crystal at rev-vdW-DF2's lattice (a = 2.993 Å), and is 8.8 Å thick, with its lowest 57% of atoms held and Al outermost. In rev-vdW-DF2 it had the lowest surface energy of 8 endings of 5 low-index faces that aren't polar, each in its smallest cell, at chemical potentials midway between those of the film's equilibria with its two neighbouring solids. In rev-vdW-DF2's tests of this slab with Cl, CO and an adatom, a finer k-mesh than the energies' moved an energy of adsorption by up to 0.02 eV (0.9%), a wider cell (where the site was the same) by 0.02 eV (0.9%), and more held layers by 0.02 eV (1.2%), where the percentages are of those energies' mean size.", "method": "Plane-wave PAW DFT in our DFT code. rev-vdW-DF2 made the structures and vibrations, from starts that learned potentials proposed, and r²SCAN+rVV10, optB88-vdW and RPBE are single points on those structures. optB88-vdW is close kin to rev-vdW-DF2, so their agreement shows little, and RPBE has no dispersion, so it binds large fragments too weakly. A star marks what is adsorbed. Each fragment is alone in its cell on a clean face, where a film that grows is crowded and rough. Energies are electronic, with no zero-point energy unless they say so. The slab is Al48Ru36, with its lowest 48 atoms held, in a cell of 1.07 nm² by 25 Å, with a dipole correction. Its k-mesh is 2×2 shifted for structures and 3×3 for energies, which are extrapolated from a Gaussian smearing of 0.2 eV. Each energy had a search for lower electronic states. rev-vdW-DF2's also tested for a magnet, and the other methods have spin only where it found one. Wavenumbers are with the slab held still, so by the reduced mass the stretch of a bond to one of its atoms is too low, by up to about half where that atom is much the lighter. Reactants and products are each at their lowest found, and apart, from runs that aren't among those timed here. For a metal complex that any cycle doses, a whole silane, H2, O2, O3 and N2O, that is only among the forms in which it lands from the gas. Atoms count as bonded within 1.22 times the sum of their covalent radii plus 0.1 Å, and hollows of different stacking aren't told apart.", "search": "The learned potential PET-MAD began 18 scans and 40 guesses with the bonds half made, and refined the lowest. Another learned potential climbed from 32 copies of the lowest tops. DFT tried 1 of the lowest paths, and a lower one may exist. Moves between sites and conformers are taken to be faster than the step. One calculator jumped between all these structures, which is the likely cause of any warning on its trajectory's energy.", "known_errors": ["Against 15 barriers of small molecules on Ru, Rh, Ir and NiAl, derived from measurements (three are those of functionals that match molecular beams, one of them RPBE), the mean absolute error was 0.41 eV (46% of the mean size) in rev-vdW-DF2, 0.50 (55%) in r²SCAN+rVV10, 0.35 (39%) in optB88-vdW and 0.16 (18%) in RPBE. On average rev-vdW-DF2 put the 7 from the gas 0.56 eV (77%) too low, the 5 splittings on the surface 0.29 eV (31%) too low and the 3 recombinations 0.28 eV (22%) too high. In rev-vdW-DF2, 29 differences between them of over 0.2 eV (0.87 on average) were 58% off, and 86% had the right sign. So rev-vdW-DF2 missed our pass mark (0.2 eV and 25%, with differences under 50% off and 85% right in sign). RPBE met it. Trends between faces are barely tested. No measured case had a halogen, a precursor or a large ligand, or was on Mo or a silicide.", "In all 26 whole reactions that were checked against tabulated enthalpies (of metal halides, carbonyls and RuO₄), all four methods put the way from the gaseous precursor to the film too far uphill, by a mean 1.6 to 1.9 eV a molecule (47% to 57% of the mean size). Their spread doesn't show this error, and how it's shared among the steps is unknown.", "A random 162 steps were searched again on PET-MAD alone, about three times as hard and from another seed. In rev-vdW-DF2 its top was over 0.1 eV lower (about 14% of a typical barrier) in 24, and that much higher in 11. Only 10 of the lower ones were converged saddles that lead to the products, and those were at most 0.5 eV lower.", "As a test of the program alone, VASP made r²SCAN+rVV10 single points on the same structures for 1099 steps of smaller fragments without spin. Its barriers differed from our DFT code's by a mean 0.004 eV (0.6% of their mean size), and by at most 0.03."], "outcome": "The top is a saddle that was converged on DFT's forces, with a negative curvature along its mode. DFT relaxations from its two sides gave the structures before and after it. Those could stop at 0.05 eV/Å, so either may be a shelf and no true minimum. It's the highest point of a path of several stages, not all of which DFT followed.", "top_above_the_reactants_eV": {"rev-vdW-DF2": 0.32, "r²SCAN+rVV10": 0.42, "optB88-vdW": 0.28, "RPBE": 0.49, "range": "0.21 eV, 56% of their mean size (0.14 eV without RPBE)"}, "reaction_energy_eV": {"rev-vdW-DF2": -1.86, "r²SCAN+rVV10": -1.92, "optB88-vdW": -1.91, "RPBE": -1.69, "range": "0.23 eV, 12% of their mean size (0.06 eV without RPBE)", "signs": "agree"}, "rates": {"about": "By transition-state theory, at kT/h over the highest in free energy of the top and the two sides, with no tunnelling, diffusion or count of equivalent paths. Where two fragments meet, a constant is per site, and is to be multiplied by both coverages. The adsorbate's atoms vibrate harmonically on a rigid slab, with imaginary modes and those under 50 cm⁻¹ raised to that, which understates the entropy of what is loosely bound.", "°C": [200, 300, 400], "forward": {"rev-vdW-DF2_zero_point_change_to_the_top_eV": -0.01, "rev-vdW-DF2_prefactor_over_the_top_at_300_°C_per_s": "3.9e+12", "log10_rate_constant_per_s": {"rev-vdW-DF2": [9.3, 9.9, 10.3], "r²SCAN+rVV10": [8.2, 9.0, 9.5], "optB88-vdW": [9.7, 10.2, 10.6], "RPBE": [7.5, 8.4, 9.0], "range": [2.2, 1.8, 1.6], "range_without_RPBE": [1.5, 1.2, 1.1]}}, "backward": {"rev-vdW-DF2_zero_point_change_to_the_top_eV": 0.01, "rev-vdW-DF2_prefactor_over_the_top_at_300_°C_per_s": "1.7e+12", "log10_rate_constant_per_s": {"rev-vdW-DF2": [-11.1, -7.0, -4.1], "r²SCAN+rVV10": [-12.7, -8.4, -5.3], "optB88-vdW": [-11.1, -7.0, -4.2], "RPBE": [-11.1, -7.0, -4.1], "range": [1.6, 1.4, 1.2], "range_without_RPBE": [1.6, 1.4, 1.2]}}}, "in_rev-vdW-DF2": {"apart": {"RuF5*": "Ru to 4 Al and 1 Ru; F to 1 Al (×4)", "Al*": "Al to 4 Al", "AlF*": "Al to 4 Al; F to 1 Al", "RuF4*": "Ru to 4 Al and 1 Ru; F to 1 Al (×4)"}, "along_the_path": {"before": {"eV_against_the_top_on_the_structures_mesh": -0.22, "parting_Ru1–F6_Å": 1.92, "forming_F6–Al7_Å": 6.23, "bonded": "Ru to 4 Al and 1 Ru; F to 1 Al (×4); Al to 4 Al"}, "top": {"eV_against_the_top_on_the_structures_mesh": 0.0, "parting_Ru1–F6_Å": 1.92, "forming_F6–Al7_Å": 4.93, "bonded": "Ru to 4 Al and 1 Ru; F to 1 Al (×4); Al to 2 Al"}, "after": {"eV_against_the_top_on_the_structures_mesh": -1.34, "parting_Ru1–F6_Å": 2.31, "forming_F6–Al7_Å": 1.75, "bonded": "Ru to 4 Al and 1 Ru; F to 1 Al (×4)"}}, "at_the_top": {"bonds_to_the_slab_Å": {"Ru1–Al(s)": [2.73, 2.73, 2.73, 2.73], "Ru1–Ru(s)": [3.08], "F2–Al(s)": [1.78], "F3–Al(s)": [1.78], "F4–Al(s)": [1.78], "F5–Al(s)": [1.78], "Al7–Al(s)": [2.65, 2.65]}, "own_bonds_Å": {"Ru1–F2": 2.11, "Ru1–F3": 2.11, "Ru1–F4": 2.11, "Ru1–F5": 2.11, "Ru1–F6": 1.92}, "bader_charge_e": -2.9, "bader_charges_e": {"Ru1": 0.84, "F2": -0.82, "F3": -0.82, "F4": -0.81, "F5": -0.81, "F6": -0.59, "Al7": 0.11}, "work_function_eV": {"clean": 3.36, "with_it": 5.45}, "d_band_centre_of_the_bonded_atoms_when_clean_eV": -1.24, "largest_move_of_a_slab_atom_Å": 0.17, "wavenumbers_cm-1": "35i 68 69 105 139 151 152 158 171 189 193 193 364 365 368 368 462 463 469 469 571", "structure_Å": "Ru1 0.00 0.00 1.89; F2 -0.40 2.07 1.96; F3 2.06 0.42 1.96; F4 0.41 -2.07 1.95; F5 -2.07 -0.41 1.95; F6 0.01 0.02 3.81; Al7 2.60 3.89 2.20; Ru(s) 0.00 0.00 -1.19; Al(s) -0.40 2.09 0.17; Al(s) 2.08 0.44 0.17; Al(s) -2.08 -0.41 0.17; Al(s) 0.42 -2.08 0.17; Al(s) 1.19 4.62 0.07; Al(s) 3.80 2.88 0.07"}}, "run_times": ["a search for a fragment's poses with the learned potential PET-MAD (90 atoms): 1,112 s on 16 vCPUs (Intel Xeon).", "a search for a step's saddles with the learned potential PET-MAD (91 atoms): 1,062 s on 16 vCPUs (AMD EPYC).", "rev-vdW-DF2 search for a saddle and its ends in our DFT code, with the learned potential PET-MAD choosing the steps (91 atoms): 1,325 s on 16 vCPUs (Intel Xeon).", "rev-vdW-DF2 relaxation of a slab in our DFT code (84 atoms): 28 s on 16 vCPUs (AMD EPYC).", "rev-vdW-DF2 single point on a slab in our DFT code, with a search for lower electronic states, 3 runs (84 to 91 atoms): 19 to 382 s each on 16 vCPUs (AMD EPYC).", "r²SCAN+rVV10 single point on a slab in our DFT code, with a search for lower electronic states, 2 runs (84 to 91 atoms): 89 to 119 s each on 16 vCPUs (AMD EPYC).", "optB88-vdW single point on a slab in our DFT code, with a search for lower electronic states, 2 runs (84 to 91 atoms): 42 to 68 s each on 16 vCPUs (AMD EPYC, Intel Xeon).", "RPBE single point on a slab in our DFT code, with a search for lower electronic states, 2 runs (84 to 91 atoms): 21 to 40 s each on 16 vCPUs (AMD EPYC).", "searches for saddles and their ends with a learned potential, and not DFT (91 atoms): 28 s on one shared H100.", "rev-vdW-DF2 force constants of an adsorbate by finite differences in our DFT code, 2 runs (91 atoms): 267 to 394 s each on 16 vCPUs (Intel Xeon)."]}